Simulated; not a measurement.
{"formula": "Li2CdSiS4", "space_group": "Pmn2_1", "property": "point defect", "of": {"defect": "Mg on Li's site"}, "method": {"name": "r²SCAN supercell at one k-point, searched from several starting structures in PBEsol, corrected for its size, and set against HSE06's band edges", "program": "VASP 6.6.1, with our DFT code for the band edges and the permittivity, and pydefect 0.10.1 for the correction"}, "notes": ["Charges from +1 to −1 were calculated, in a supercell of 64 atoms whose images lie 12.0 Å apart. There, at one mean-value k-point, away from Γ, VASP relaxed eleven defect structures with PBEsol, and then, with r²SCAN, the best at each charge that the defect held. A relaxation stops, often at its first step in the second functional, once it is predicted to gain under 4 meV more in the first or 8 meV in the second, and that gain is counted. One that runs out of steps may have up to 50 meV left. The size correction (after Kumagai and Oba) uses a static permittivity of 6.3 to 8.1 by axis.", "The remaining notes are on the crystal's structure and ground state.", "The gap in r²SCAN is typically 20 to 30% too narrow, by our tests."], "caution": "Some of these results are doubtful; see the notes after them.", "structure": {"cell": {"a": 7.662, "b": 6.801, "c": 6.342}, "sites": [["Li", "4b", 0.2457, 0.1702, 0], ["Cd", "2a", 0, 0.3554, 0.4998], ["Si", "2a", 0, 0.6756, 1.0006], ["S", "2a", 0, 0.3761, 0.903], ["S", "2a", 0, 0.6947, 0.3361], ["S", "4b", 0.223, 0.8282, 0.8825]], "relaxed_in": "r²SCAN", "starting_structure": "a calculated one from the Open Quantum Materials Database"}, "values": {"host_band_gap_eV": 3.87, "stable_charges": [1, 0], "further_charges_may_be_stable": true, "transition_levels": [{"charges": "+1/0", "above_valence_band_eV": null, "below_conduction_band_eV": null}], "formation_energy_with_fermi_level_at_valence_band_top_eV": {"+1": -1.87, "0": null, "-1": 5.57}, "formation_energy_with_fermi_level_in_mid_gap_eV": 0.06, "growth_for_these_energies": {"favours_the_defect": "most", "chemical_potentials_from_elements_at_0_K_eV": {"Mg": -2.06, "Li": -1.81}, "in_equilibrium_with": ["elemental Si", "solid CdS from the Materials Project", "solid MgS from the Materials Project", "solid Mg₂SiS₄ from the Materials Project"]}, "unpaired_electrons": {"+1": 0, "0": 1}}, "ground_state": {"method": "r²SCAN", "program": "our DFT code", "energy_above_hull_meV_per_atom": 0, "magnetic_order": "none"}, "notes_on_the_results": {"notes": ["Aligned by the mean electrostatic potential, HSE06's valence-band top lies 0.46 eV below r²SCAN's, and its conduction-band bottom 0.17 eV above r²SCAN's, whose gap is 3.23 eV with the supercell's settings. Unless it is said below, a deep level stays put while those edges move, so its depth changes by that edge's shift.", "It isn't known whether the defect can turn negative.", "At a charge of +1, it has 4 S at 2.43 to 2.47 Å, where Li had 4 S at 2.39 to 2.45 Å. At a charge of 0 the defect has the localised electron. 48% of its orbital is on one Cd, with 35% in all on four S nearby. The Cd's 4 bonds to S, of 2.55 to 2.57 Å, lengthen by between 0.15 and 0.22 Å.", "At a charge of −1 it or the atoms near it can rearrange, but the best such structure that was found misses being stable by 0.04 eV where it comes nearest: it has 5 S at 2.48 to 2.62 Å, where Li had 4 S at 2.39 to 2.45 Å, and lies 0.4 Å off the site, and one S atom has moved 1.6 Å towards the defect's site.", "The following capture's numbers are only for information, and aren't settled, since the energy of one of its two charges isn't. At a charge of 0 the defect can capture a hole from the valence-band top, which frees 3.54 eV. The atoms then move, by 3.4 amu^½ Å in mass-weighted distance, and give 0.65 eV to phonons, so the emission peaks at 2.88 eV. Of that relaxation, 0.14 eV is the correction for the cell's size, mostly for the ions' polarisation beyond it. The motion and its forces are only those within the cell. By the forces that set off that motion, the phonons' mean energy is 35 meV, and so the Huang–Rhys factor is 18. That makes the band 0.36 eV wide at half its height in the cold, and 0.46 eV at 300 K. The two states' parabolas cross 3.2 eV up, which is the classical barrier to capture without light. Any error in HSE06's gap passes into these energies.", "At a charge of −1 the extra electrons spread widely from each of the search's usual starting structures that settled in PBEsol, whose conduction band lies too low. So four distorted starting structures were relaxed again at a k-point where that band lies 0.52 eV higher. The lowest structure that kept those electrons localised was relaxed in r²SCAN at the usual k-point, and kept them there too.", "At a charge of 0 the electron is loosely trapped. In our tests such ones came out up to 1.1 eV deeper than in HSE06, so that charge's energy and levels aren't settled.", "These numbers aren't settled, and are only for information. With the Fermi level at the valence-band top, the formation energy came out at 1.67 eV at a charge of 0. A localised carrier's energy is from an orbital of the distorted cell without it, and moves with its band edge from r²SCAN to HSE06. Counted from the valence-band top, the runs put the level (+1/0) at 3.54 eV.", "With the Fermi level less than 1.87 eV above the valence-band top its energy is below zero, so it would form until it had pushed the Fermi level back.", "Only the nearest neighbours are listed, so longer bonds may be left out. HSE06 often makes so wide a gap too narrow, by a few tenths of an eV or, in the widest, by over 2 eV, so levels may lie further from one edge or both than is given, and one just inside the true gap may be missed. The edges' error also passes into the formation energies of charged states, and of those with a shallow or localised carrier."], "on_the_method": {"known_error": "Twenty donors' levels were 0.15 eV from measured ones on average, but the seven deeper than 0.1 eV were 0.4 off and the worst 1.4; formation energies were 0.5 eV off for Schottky and Frenkel pairs, nearly all in halides, and a like calculation of neutral oxygen vacancies was 0.8 eV off."}}, "run_times": {"this_property": ["Our DFT code, r²SCAN single point (16 atoms, 36 k-points): 9 s on 4 vCPUs (AMD EPYC 9R45).", "Our DFT code, HSE06 single point with band energies (16 atoms, 3×3×3 k-mesh, bands at 2 k-points): 56 s on 16 vCPUs (AMD EPYC).", "Our DFT code, r²SCAN single point with band energies (16 atoms, 64 k-points, bands at 4 k-points): 23 s on 4 vCPUs (AMD EPYC).", "Our DFT code, r²SCAN DFPT Γ-point phonons, permittivity and Born charges with their ground state (16 atoms, 36 k-points, further k-points of its own for the field's response): 6 s on one H100 GPU.", "pydefect, finite-size charge corrections, 18 runs: 2 to 3 s each on 4 vCPUs, summing to 40 s.", "Its runs, timed or not, include those on the perfect crystal, and any on an element, but not those behind its hull of competing phases."]}}